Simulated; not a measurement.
{"material": "amorphous Si₆₀Al₄₀ oxide", "nominal_atomic_percent": {"Al": 14.29, "O": 64.29, "Si": 21.43}, "how_its_cells_were_made": "The learned potential PET-MAD-S 1.6 cooled 6 melts of about 98 atoms (starting temperature 3700 to 4400 K) at 82 to 97 K/ps, with its pressure corrected to DFT's, to 45% of their starting temperature, and then to 300 K in a few ps. VASP, in r²SCAN+rVV10 without spin, then relaxed each glass's atoms and volume at 0 K. Springs kept the hot anions from pairing. So fast a quench leaves more disorder than a real glass has, and the composition may really crystallise or unmix.", "cell": "Number 4 of 6. One cell's values scatter about the glass's.", "atoms_in_the_cell": {"Al": 14, "O": 63, "Si": 21}, "structure": {"method": "A learned potential's quench, last relaxed in r²SCAN+rVV10 by our DFT code.", "cubic_cell_side_angstrom": 11.298, "positions_angstrom": {"Al": [[3.81, 9.8, 9.96], [9.21, 6.17, 7.06], [8.02, 10.52, 2.49], [5.83, 0.84, 10.05], [2.89, 11.28, 1.39], [6.29, 1.51, 5.49], [1.5, 4.68, 4.25], [5.76, 9.79, 0.61], [1.2, 8.23, 8.72], [6.37, 2.73, 7.7], [4.3, 4.48, 3.18], [9.7, 3.77, 3.87], [10.98, 4.45, 1.48], [6.87, 4.63, 5.32]], "O": [[2.01, 6.28, 3.78], [2.36, 1.61, 1.23], [1.3, 3.97, 1.09], [4.14, 3.51, 1.51], [6.7, 8.89, 7.86], [2.74, 2.02, 7.69], [5.37, 4.54, 4.48], [2.28, 7.55, 1.35], [1.91, 8.8, 7.24], [7.76, 5.63, 6.38], [8.19, 8.8, 2.6], [9.12, 9.65, 10.89], [6.99, 1.4, 8.75], [6.01, 8.24, 1.33], [9.29, 3.91, 2.04], [0.5, 1.77, 6.63], [2.27, 8.85, 10.22], [9.35, 1.83, 7.62], [5.54, 2.22, 11.01], [1.62, 10.16, 1.12], [10.33, 5.09, 0.02], [11.03, 8.99, 9.17], [6.88, 10.97, 10.86], [7.64, 6.23, 2.08], [4.29, 8.3, 5.87], [7.39, 0.43, 6.25], [5.44, 10.07, 4.44], [9.1, 0.89, 10.04], [2.66, 3.63, 3.29], [4.35, 0.23, 9.09], [9.24, 7.26, 10.37], [9.07, 7.77, 7.68], [5.62, 1.36, 3.95], [10.02, 0.09, 5.82], [5.11, 1.63, 6.93], [5.36, 4.88, 10.93], [3.52, 10.81, 6.74], [6.65, 3.78, 1.64], [5.41, 8.98, 10.27], [4.17, 8.81, 8.35], [1.05, 6.51, 8.69], [8.34, 9.37, 5.8], [7.82, 5.12, 10.17], [11.23, 4.48, 3.37], [4.16, 10.64, 0.22], [6.96, 3.03, 6.09], [3.67, 8.35, 3.38], [8.03, 4.43, 3.94], [3.7, 11.23, 2.88], [0.02, 8.22, 0.31], [5.97, 4.12, 8.53], [8.65, 10.48, 8.18], [6.17, 7.58, 3.92], [9.92, 5.32, 8.7], [9.84, 2.66, 5.12], [5.87, 6.67, 9.05], [8.8, 0.23, 1.32], [10.84, 5.69, 6.52], [8.27, 0.07, 3.91], [0.9, 3.92, 8.16], [1.85, 3.9, 5.77], [4.14, 5.97, 2.35], [6.23, 10.8, 2.08]], "Si": [[6.28, 5.22, 9.64], [8.56, 11.12, 11.12], [1.54, 8.71, 0.5], [7.01, 7.72, 2.48], [2.49, 3.11, 1.71], [1.54, 2.94, 7.02], [10.26, 1.62, 6.26], [5.21, 11.24, 3.32], [0.19, 5.37, 7.98], [8.51, 10.93, 5.4], [5.67, 8.23, 8.86], [10.2, 8.55, 10.47], [5.46, 3.57, 0.54], [3.41, 9.17, 6.9], [3.85, 0.84, 7.58], [7.82, 4.66, 2.31], [2.99, 7.02, 2.72], [8.25, 9.09, 7.39], [4.92, 8.53, 4.38], [9.35, 5.67, 10.22], [8.55, 0.76, 8.51]]}}, "density": {"method": "The volume that VASP's r²SCAN+rVV10 gave after the learned potential's quench.", "known_error": "It was 4% from the measured density (root mean square) in 45 oxide glasses and dense films.", "g_per_cm3": 2.27}, "thermal_conductivity": {"method": "Calculated by the harmonic theory of Allen and Feldman, in r²SCAN+rVV10 without spin, by our plane-wave PAW DFT code. That relaxed the cell's atoms again at its volume, to 0.003 eV/Å, and found its force constants by perturbation theory, at 500 eV and Γ. They were interpolated to 4×4×4 wavevectors, with the long-ranged forces of the Born charges. A mode's diffusivity sums its couplings to the others by the heat flux, and we gave that sum's delta function a Gaussian's standard deviation of 1.5 meV, which is four spacings of the lower half of the modes. The modes have Bose–Einstein statistics, and the structure is frozen at every temperature. Anharmonicity, the long free paths of sound waves, any electrons' heat and a film's interfaces are left out.", "known_error": "It usually reads low, and it failed its check on films. For about 55 bulk oxide glasses at room temperature, it gave a median 0.8 of the measured value, and 0.65 to 1.1 for eight in ten. About a quarter of those were measured as diffusivities, which we multiplied by our own heat capacities. For 19 oxide and nitride films the median was 0.8 too, but that range was 0.5 to 1.6, and it predicted the changes between one laboratory's films no better than assuming none. In–Zn and In–Ga–Zn oxides read 0.45 to 0.75, and no oxide of Hf or Zr could be checked. Other temperatures are nearly unchecked, and the cold values can be much lower still, as Si₃N₄'s was at 100 K.", "at_300_k_w_per_m_k": 0.9, "along_x_y_and_z_at_300_k_w_per_m_k": [0.868, 0.949, 0.883], "by_temperature_w_per_m_k": {"100 K": 0.42, "150 K": 0.603, "200 K": 0.733, "250 K": 0.829, "300 K": 0.9, "400 K": 0.998, "500 K": 1.06, "600 K": 1.1}}, "dielectric_response": {"method": "Perturbation theory in r²SCAN+rVV10 by our DFT code, on a shifted 2×2×2 mesh, with the ions' part from the harmonic modes at Γ. One soft mode can dominate that part in a cell.", "known_error": "These weren't themselves checked against measurements. In 356 oxide cells both constants were a median 2% above those of a method in VASP, whose static constant erred by about 25% against measured oxides. That one was 1.6 to 1.8 times too high for five of nine films with much La or Zr, and only 0.4 to 0.6 of the four highest measured constants, those of Nb₂O₅, SrTa₂O₆, LaLuO₃ and a bismuth borate.", "electronic_dielectric_constant": 2.21, "static_dielectric_constant": 4.34, "mean_born_charges_e": {"Al": 2.62, "O": -1.63, "Si": 3.13}}, "run_times": ["r²SCAN+rVV10 relaxation, perturbation theory with a field and Allen–Feldman sums in our DFT code (98 atoms): 397 s on 16 vCPUs (AMD EPYC)."]}